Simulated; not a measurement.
{"formula": "FeCo6Ge3", "space_group": "P2_1/m", "property": "plasma frequency and Fermi velocity", "method": {"name": "r²SCAN", "program": "The DFT code and BoltzTraP2 26.3.1", "known_error": "In our tests on 28 metals, its plasma frequencies missed the measured ones by 13% in the median and were mostly too high, most of all in the magnets Fe and FeSn, at 1.7 and 2.6 times the measured."}, "notes": ["The sums over the Fermi surface are at 300 K, without spin–orbit coupling. The plasma frequency is Drude's, unscreened. All electrons are taken to have one mean free path λ, which isn't calculated. Correlations that make electrons heavier are left out.", "These are the figures of the magnetic order that is given, and can change much with that order.", "The remaining notes are on the crystal's structure and ground state.", "r²SCAN puts the magnetic metals Cr, Fe and Co too low in energy beside many of their compounds, so one that has been made can seem unstable, most of all where that element is among its competing phases.", "r²SCAN can give a metal moments that are too large, or that the real one lacks, and can choose the wrong order."], "caution": "Some of these results are doubtful; see the notes after them.", "values": {"plasma_frequency_eV": 4.13, "rms_fermi_velocity_1e5_m_per_s": 4.31, "resistivity_times_mean_free_path_1e-16_ohm_m2": 17.2, "lowest_plasma_frequency_eV": 3.85, "highest_plasma_frequency_eV": 4.33, "resistivity_times_mean_free_path_along_best_axis_1e-16_ohm_m2": 15.5, "resistivity_times_mean_free_path_along_worst_axis_1e-16_ohm_m2": 21.4, "spin_polarisation_of_current_percent": 94}, "structure": {"cell": {"a": 7.001, "b": 4.075, "c": 8.632, "beta": 107.9}, "sites": [["Fe", "2e", 0.0521, 0.25, 0.4022], ["Co", "2e", 0.1435, 0.25, 0.7021], ["Co", "2e", 0.3486, 0.25, 0.304], ["Co", "2e", 0.5474, 0.25, 0.9042], ["Co", "2e", 0.7534, 0.25, 0.4981], ["Co", "2e", 0.8452, 0.25, 0.7969], ["Co", "2e", 0.9506, 0.25, 0.104], ["Ge", "2e", 0.2354, 0.25, 0.0063], ["Ge", "2e", 0.4548, 0.25, 0.6059], ["Ge", "2e", 0.6569, 0.25, 0.2009]], "relaxed_in": "r²SCAN", "starting_structure": "a calculated one from the Alexandria database"}, "ground_state": {"method": "r²SCAN", "program": "dft", "energy_above_hull_meV_per_atom": 123, "magnetic_order": "ferromagnetic"}, "notes_on_the_results": {"notes": ["The plasma frequency is 4.33 eV along b, 4.20 at 17° from [101] and 3.85 at 4° from [10−1], with a root mean square of 4.13.", "The resistivity times λ is 15.5 × 10⁻¹⁶ Ω m² at 3° from [101], 15.9 along b and 21.4 at 10° from [10−1], with a harmonic mean of 17.2.", "The mean plasma frequency is 4.07 eV for the majority spin and 0.71 eV for the minority spin, which add in squares. In these sums the two spins have 0.17 and 0.24 states per eV and atom, with root-mean-square velocities of 6.56 and 0.98 × 10⁵ m/s. With one relaxation time, the current's spin polarisation is 94%, in favour of the majority spin.", "A check of the slopes at some points suggests that the interpolation makes the plasma frequency about 3% too low.", "The remaining notes are on the crystal's structure and ground state.", "The crystal's relaxation moved far from the starting structure."]}, "run_times": {"this_property": ["r²SCAN single point with band energies, 95 runs (20 atoms, 360 k-points, spin-polarised): from 54 s (bands at 95 k-points) to 7.2 min (bands at 263 k-points) on 16 vCPUs, summing to 4.0 h.", "BoltzTraP2, band interpolation and Boltzmann transport, 4 runs (20 atoms): from 9 s (21 bands, 95 irreducible k-points) to 27 s (21 bands, 1,737 irreducible k-points) on 4 vCPUs (Intel Xeon), summing to 61 s.", "BoltzTraP2, band interpolation and Boltzmann transport, 2 runs (20 atoms, 21 bands): 4.0 min (4,983 irreducible k-points) and 9.5 min (14,214 irreducible k-points) on 32 vCPUs.", "Together these used 71 vCPU-hours."]}}